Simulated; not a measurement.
{"formula": "Zn4MnS5", "space_group": "P3m1", "property": "lattice thermal conductivity", "of": {"temperature_K": 600}, "method": {"name": "the phonons' Boltzmann equation with three-phonon, four-phonon and isotope scattering but none by spins, and wave-like tunnelling between branches, on forces from r²SCAN", "program": "The DFT code, phono3py 4.13 and FourPhonon 1.3, with our own scripts for the force constants", "known_error": "In our test of r²SCAN near 300 K on 7 crystals with such strongly damped phonons, it was typically a factor of 1.4 from the measured value, and mostly too low. None of those was a metal or a magnet, or held hydrogen."}, "notes": ["The crystal is taken as perfectly ordered, and any mixing of its elements on one kind of site, as in a solid solution, would usually lower the conductivity, and greatly if their masses differ widely.", "The conductivity is a mean over directions, for the perfect lattice as it is at 0 K, whether or not that survives to this temperature.", "The force constants were fitted to the forces in 36 randomly displaced supercells, with Born charges found by perturbation theory with PBEsol+U, on the crystal as relaxed in that, with a U of 3.9 eV on Mn.", "The strongest bonds set the cubic forces' share, which says little of a loosely held atom.", "The carriers' medians are weighted by the heat that each mode carries, and that of the free path needn't be the product of the other two. These medians follow whichever modes still carry the heat, so more scattering can raise them.", "Branches are counted from the lowest at each wavevector.", "The phonons' mesh has 363 wavevectors, and a listed mode's share of the heat is that of all its equivalent wavevectors together. The modes nearest Γ also stand for the longer waves that the mesh misses, so their shares, and those of the lowest frequencies, depend on the mesh. The four-phonon rates are sampled at random, so the lifetime and share of a mode that is scattered mostly that way can be far off.", "Tunnelling between branches is in the conductivity, and is left out of the shares of the heat and of the medians.", "This cell is nearly made up of copies of a smaller one, whose branches it folds together, so tunnelling's share isn't settled. In our test, on structures that a learned potential relaxed and with its forces, practically pure MgO, Si and AlN in cells of 16 to 64 atoms got 11 to 25% less conductivity than in their own cells, and up to 22% of it counted as tunnelling, against under 1%.", "An element's sites are numbered in the order in which the structure lists them.", "The heat capacity and the diffusivity too are the vibrations' alone.", "Wavevectors q are in the reciprocal axes of the conventional cell.", "The remaining notes are on the crystal's structure and ground state.", "A non-collinear magnetic order, of which none was calculated, may be lower.", "r²SCAN can choose the wrong magnetic order, or give one to a crystal that really has none."], "caution": "Some of these results are doubtful; see the notes after them.", "structure": {"cell": {"a": 3.822, "c": 31.553}, "sites": [["Zn", "1a", 0, 0, 0], ["Zn", "1a", 0, 0, 0.1974], ["Zn", "1a", 0, 0, 0.3948], ["Zn", "1a", 0, 0, 0.5922], ["Zn", "1a", 0, 0, 0.7961], ["Zn", "1b", "1/3", "2/3", 0.0987], ["Zn", "1b", "1/3", "2/3", 0.2961], ["Zn", "1b", "1/3", "2/3", 0.4936], ["Mn", "1b", "1/3", "2/3", 0.6946], ["Mn", "1b", "1/3", "2/3", 0.8984], ["S", "1a", 0, 0, 0.0741], ["S", "1a", 0, 0, 0.2715], ["S", "1a", 0, 0, 0.469], ["S", "1a", 0, 0, 0.6663], ["S", "1a", 0, 0, 0.8702], ["S", "1b", "1/3", "2/3", 0.1728], ["S", "1b", "1/3", "2/3", 0.3702], ["S", "1b", "1/3", "2/3", 0.5677], ["S", "1b", "1/3", "2/3", 0.7711], ["S", "1b", "1/3", "2/3", 0.975]], "relaxed_in": "r²SCAN", "starting_structure": "a calculated one from the Materials Project"}, "values": {"conductivity_W_per_m_K": 7.8, "conductivity_by_axis_W_per_m_K": {"a": 8.6, "b": 8.6, "c": 6.1}, "isotopically_pure_conductivity_W_per_m_K": 7.9, "conductivity_in_100_nm_grains_W_per_m_K": 4.0, "conductivity_by_axis_within_one_100_nm_grain_W_per_m_K": {"a": 4.5, "b": 4.5, "c": 3.1}, "frequency_below_which_heat_is_carried_in_100_nm_grains_cm-1": {"50%": 63, "90%": 136}, "percent_of_heat_by_the_lowest_three_branches_in_100_nm_grains": 23, "lattice_thermal_diffusivity_mm2_per_s": 3.8, "isochoric_heat_capacity_MJ_per_m3_K": 2.02, "heat_carriers": {"median_free_path_nm": 100, "median_speed_km_per_s": 2.5, "median_lifetime_ps": 40, "percent_of_heat_capacity_that_carries_half_the_heat": 0.59}, "frequency_below_which_heat_is_carried_cm-1": {"50%": 50, "90%": 110}, "percent_of_heat_by_frequency_cm-1": {"0 to 40": 30, "40 to 60": 39, "60 to 80": 12, "80 to 100": 7, "100 to 120": 4, "120 to 140": 3, "over 140": 5}, "percent_of_heat_by_branch": {"1": 12, "2": 15, "3": 6, "4": 8, "5": 5, "6": 3, "7 to 60": 50}, "modes_that_carry_the_most_heat": [{"branch": 7, "at": "q = (1/11, 0, 0)", "equivalent_wavevectors": 6, "frequency_cm-1": 49, "speed_km_per_s": 5.1, "lifetime_ps": 51, "percent_of_heat": 7.3}, {"branch": 8, "at": "q = (1/11, 0, 1/3)", "equivalent_wavevectors": 6, "frequency_cm-1": 53, "speed_km_per_s": 4.9, "lifetime_ps": 46, "percent_of_heat": 5.3}, {"branch": 8, "at": "q = (0, 1/11, 1/3)", "equivalent_wavevectors": 6, "frequency_cm-1": 52, "speed_km_per_s": 4.7, "lifetime_ps": 42, "percent_of_heat": 4.3}, {"branch": 2, "at": "q = (1/11, 0, 0)", "equivalent_wavevectors": 6, "frequency_cm-1": 24, "speed_km_per_s": 2.4, "lifetime_ps": 100, "percent_of_heat": 3.3}, {"branch": 1, "at": "q = (1/11, 0, 0)", "equivalent_wavevectors": 6, "frequency_cm-1": 23, "speed_km_per_s": 2.5, "lifetime_ps": 94, "percent_of_heat": 3.3}, {"branch": 2, "at": "q = (0, 1/11, 1/3)", "equivalent_wavevectors": 6, "frequency_cm-1": 26, "speed_km_per_s": 2.6, "lifetime_ps": 97, "percent_of_heat": 3.2}, {"branch": 2, "at": "q = (1/11, 0, 1/3)", "equivalent_wavevectors": 6, "frequency_cm-1": 25, "speed_km_per_s": 2.6, "lifetime_ps": 97, "percent_of_heat": 3.1}, {"branch": 1, "at": "q = (1/11, 0, 1/3)", "equivalent_wavevectors": 6, "frequency_cm-1": 25, "speed_km_per_s": 2.4, "lifetime_ps": 93, "percent_of_heat": 2.5}], "heat_capacity_weighted_anharmonic_linewidth_percent_of_frequency": 4.3, "cubic_forces_at_classical_thermal_displacements_percent_of_harmonic": 30, "four_phonon_percent_of_heat_carrying_phonons_scattering": 39, "tunnelling_percent_of_conductivity": null}, "ground_state": {"method": "r²SCAN", "program": "dft", "energy_above_hull_meV_per_atom": 9, "magnetic_order": "antiferromagnetic"}, "notes_on_the_results": {"notes": ["The forces are those of the antiferromagnetic state that was calculated, at 0 K. Its spins then have less symmetry than the crystal, so the fit averages the force constants over their domains, and misses the harmonic forces by 1.8%. Heat that the spins carry is left out, and so is their scattering of phonons. That scattering would lower the lattice's part, above all where the spins are disordered. In our test at 300 K, MnF₂, MnO and MnTe, and NiO and Fe₂O₃ with a U, came out at 0.7 to 1.4 times their measured conductivities, but Cr₂O₃ at 3.4 times.", "The conductivity would be 86% higher without four-phonon scattering, and unchanged in the relaxation-time approximation. The rise without four-phonon scattering is more than those collisions' share suggests, partly since it rests on modes with little other scattering, which are sampled coarsely.", "Our own correction for the longest sound waves, which phono3py's mesh samples poorly, gives 14% of the conductivity.", "The grains' walls are taken to scatter every phonon. The conductivity in grains includes 0.30 W/(m K) of tunnelling, which was calculated again with the walls' scattering added to the modes' widths. The values by axis within one grain include tunnelling.", "Tunnelling isn't calculated again for the mean values without four-phonon scattering and with one isotope of each element, but is held at 0.29 W/(m K).", "By the fitted force constants, the lowest optical mode at Γ is 25 cm⁻¹, moving the atoms mostly perpendicular to c, with 58% of its kinetic energy on Zn (13% on Zn6 and 13% on Zn4) and 33% on S; and the lowest mode of the waves that double the cell, at A, is 12 cm⁻¹, moving the atoms mostly perpendicular to c, with 64% of its kinetic energy on Zn (12% on Zn7 and 12% on Zn3) and 33% on S. Under 40 cm⁻¹ the fit can be off by tens of cm⁻¹, and can hide a weak instability. A mode can be low because its atoms are heavy, so these shares needn't show which atom is held most loosely.", "At 600 K its phonons are strongly damped. Heat then also shifts their frequencies, which is left out, and can change the value by a third or more.", "In its harmonic spectrum, by frozen waves, a mode at Γ or on the zone's boundary is too soft, beside the calculation's noise, to be sure of its frequency or that it's real.", "The remaining notes are on the crystal's structure and ground state.", "In its magnetic order, a distortion strains the crystal by up to 0.2% and shifts atoms by up to 0.02 Å, which is averaged out in the structure that is given.", "Without a U, the gap in r²SCAN of a compound with moments on an open d shell can be several times too narrow."]}, "run_times": {"this_property": ["Drawing of randomly displaced supercells: 3 s on 4 vCPUs (AMD EPYC).", "r²SCAN single point, 40 runs (spin-polarised): from 56 s (120 atoms, 5 k-points) to 4.7 min (200 atoms, 8 k-points) on 16 vCPUs, summing to 81 min.", "PBEsol+U single point, 2 runs (40 atoms, spin-polarised): 15 s (18 k-points) and 26 s (48 k-points) on 16 vCPUs (AMD EPYC).", "PBEsol+U relaxation (40 atoms, 18 k-points, spin-polarised, 5 steps): 45 s on 16 vCPUs (AMD EPYC).", "PBEsol+U single point with band energies, 2 runs (40 atoms, 48 k-points, spin-polarised): 41 s (bands at 11 k-points) and 82 s (bands at 37 k-points) on 16 vCPUs (AMD EPYC).", "PBEsol+U DFPT permittivity and Born charges with their ground state (40 atoms, 24 k-points, further k-points of its own for the field's response, spin-polarised): 4.1 min on 16 vCPUs (AMD EPYC).", "phono3py and FourPhonon, phonon Boltzmann transport with three-phonon scattering and randomly sampled four-phonon processes, after a fit of force constants to given forces (20 atoms, 363 three-phonon q-points): 5.4 min on 16 vCPUs (Intel Xeon).", "Together these used 25 vCPU-hours."]}}